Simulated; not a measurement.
{"material": "amorphous Si₄₈B₂₉H₂₃ at 2.258 g/cm³", "nominal_atomic_percent": {"B": 29.0, "H": 23.0, "Si": 48.0}, "how_its_cells_were_made": "Learned potentials (NEPs) cooled 6 melts of about 119 atoms (starting temperature 2100 to 2400 K) at 4.6 to 5.3 K/ps, at the stated density. Of several coolings of each, the amorphous one of lowest energy was annealed by the learned potential PET-MAD. The amorphous ones were 6 from NEP89. VASP, in r²SCAN+rVV10 without spin, then relaxed each glass's atoms at 0 K. Springs hindered gas molecules from forming while it was hot. The density is an input. So fast a quench leaves far more dangling bonds than a real film has, and the composition may really crystallise or unmix.", "cell": "Number 6 of 6. One cell's values scatter about the glass's.", "atoms_in_the_cell": {"B": 34, "H": 28, "Si": 57}, "structure": {"method": "A learned potential's quench, last relaxed in r²SCAN+rVV10 by our DFT code.", "cubic_cell_side_angstrom": 11.366, "positions_angstrom": {"B": [[10.31, 2.3, 2.67], [10.39, 1.27, 4.09], [3.27, 3.55, 5.09], [8.99, 1.71, 1.64], [9.14, 6.44, 2.94], [3.57, 9.18, 9.08], [3.05, 2.02, 4.21], [0.13, 7.19, 1.07], [3.63, 0.58, 6.58], [9.07, 0.08, 3.94], [4.44, 3.25, 6.34], [4.12, 0.87, 4.97], [2.41, 7.04, 7.2], [9.62, 2.9, 4.14], [10.99, 8.54, 1.95], [9.99, 0.59, 2.55], [3.27, 7.54, 8.62], [2.74, 3.29, 6.75], [10.9, 6.81, 2.67], [1.63, 6.85, 8.8], [1.87, 2.53, 5.42], [3.83, 2.07, 7.44], [2.22, 1.62, 6.88], [7.28, 9.52, 5.93], [7.45, 0.92, 3.91], [8.22, 0.35, 2.46], [7.83, 2.74, 4.06], [5.04, 1.62, 6.26], [4.65, 2.52, 4.76], [2.27, 8.23, 9.86], [7.53, 1.94, 2.54], [2.42, 0.83, 5.33], [8.79, 3.15, 2.64], [3.34, 8.69, 7.33]], "H": [[5.75, 5.6, 3.94], [5.44, 2.86, 3.96], [0.01, 0.96, 4.64], [6.14, 1.3, 6.58], [10.73, 11.21, 1.99], [4.31, 8.72, 6.62], [0.81, 9.48, 5.22], [0.07, 10.59, 10.59], [9.21, 10.39, 4.4], [7.29, 10.7, 5.87], [2.82, 6.03, 6.7], [2.24, 4.15, 7.41], [3.21, 4.6, 4.56], [5.34, 4.0, 6.79], [10.12, 3.83, 4.68], [6.49, 2.38, 2.0], [1.72, 11.32, 4.95], [7.13, 3.55, 4.55], [4.72, 11.36, 4.4], [3.84, 10.92, 7.12], [2.81, 1.94, 3.05], [2.42, 9.42, 7.04], [1.34, 1.36, 7.64], [0.78, 2.88, 5.14], [1.73, 7.65, 6.37], [6.46, 0.43, 4.28], [11.26, 2.82, 2.22], [6.88, 3.83, 8.59]], "Si": [[4.43, 11.14, 1.55], [6.24, 8.66, 4.48], [6.77, 3.75, 10.09], [10.59, 4.04, 9.62], [5.82, 7.21, 1.35], [4.79, 6.32, 9.06], [3.74, 7.85, 2.12], [7.09, 8.9, 7.78], [5.97, 1.55, 10.41], [2.31, 11.35, 0.67], [8.42, 4.92, 1.91], [1.64, 2.3, 0.72], [3.93, 1.59, 9.32], [0.22, 7.19, 7.3], [9.29, 10.19, 11.12], [8.02, 5.21, 6.8], [2.39, 9.19, 3.93], [9.38, 1.18, 11.15], [8.02, 1.12, 9.27], [9.71, 8.39, 3.37], [0.86, 5.69, 3.79], [8.71, 7.14, 7.93], [5.02, 6.7, 5.0], [11.36, 2.04, 10.46], [9.01, 8.51, 5.65], [10.48, 11.01, 7.77], [6.33, 7.38, 10.49], [8.56, 10.24, 8.93], [1.89, 4.17, 2.15], [8.97, 6.25, 4.97], [10.3, 8.12, 11.13], [0.37, 8.5, 9.32], [1.19, 5.67, 0.53], [7.52, 8.13, 2.58], [9.37, 1.71, 7.46], [2.83, 10.93, 9.71], [4.19, 4.14, 1.52], [2.86, 6.9, 4.06], [11.0, 5.45, 5.85], [8.56, 6.86, 10.23], [5.51, 9.28, 9.52], [5.74, 5.58, 7.0], [6.01, 10.67, 11.29], [1.28, 5.09, 9.69], [1.31, 9.54, 1.83], [0.63, 0.04, 9.44], [11.08, 9.29, 6.33], [5.1, 1.95, 1.22], [2.22, 7.79, 0.43], [8.76, 1.48, 5.33], [2.75, 3.31, 10.29], [6.07, 5.18, 2.31], [9.93, 3.94, 7.39], [7.69, 10.14, 1.38], [4.5, 9.86, 3.45], [4.64, 4.63, 10.61], [8.73, 4.7, 10.96]]}}, "density": {"method": "It's an input.", "g_per_cm3": 2.26}, "pressure": {"method": "The static pressure at that density, in r²SCAN+rVV10 by our DFT code.", "known_error": "It was within 1.5 GPa of VASP's in 19 films. It depends on the quench, and isn't a prediction of a deposited film's stress.", "gpa": 5.5}, "thermal_conductivity": {"method": "Calculated by the harmonic theory of Allen and Feldman, in r²SCAN+rVV10 without spin, by our plane-wave PAW DFT code. That relaxed the cell's atoms again at its volume, to 0.003 eV/Å, and found its force constants by perturbation theory, at 500 eV and the k-point (¼, ¼, ¼). They were interpolated to 4×4×4 wavevectors. The long-ranged forces of the Born charges are left out in this cell, where the filled and empty levels at that k-point, which may be a defect's, lie within 0.5 eV, and the levels there are smeared by 0.05 eV. A mode's diffusivity sums its couplings to the others by the heat flux, and we gave that sum's delta function a Gaussian's standard deviation of 1.4 meV, which is four spacings of the lower half of the modes. The modes have Bose–Einstein statistics, and the structure is frozen at every temperature. Anharmonicity, the long free paths of sound waves, any electrons' heat and a film's interfaces are left out.", "known_error": "It failed its check, and can read far too low. For 17 films of silicon nitride, silicon and carbon at room temperature, it gave a median 0.7 of the measured value, and 0.4 to 1.0 for eight in ten. It told them apart no better than one constant does. Hydrogenated silicon came out at a third of the measured value, and a bulk diamond-like carbon at under a tenth. Three carbon films read 0.8 to 1.5 at room temperature, and 0.4 to 0.9 at 100 K.", "cautions": ["Some of these results are doubtful; see the notes after them."], "at_300_k_w_per_m_k": 0.6, "along_x_y_and_z_at_300_k_w_per_m_k": [0.604, 0.581, 0.617], "by_temperature_w_per_m_k": {"100 K": 0.362, "150 K": 0.468, "200 K": 0.532, "250 K": 0.573, "300 K": 0.6, "400 K": 0.633, "500 K": 0.651, "600 K": 0.661}, "notes_on_the_results": {"cautions": ["In this cell, halving or doubling the Gaussian changes the value at 100 K by 11%."]}}, "run_times": ["r²SCAN+rVV10 relaxation, perturbation theory and Allen–Feldman sums in our DFT code (119 atoms): 550 s on 16 vCPUs (AMD EPYC)."]}